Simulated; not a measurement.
{"formula": "Ca2Ni4SnSb3", "space_group": "P-4m2", "property": "optical response and colour of a metal", "method": {"name": "r²SCAN", "program": "dft", "known_error": "In our tests on 21 metals, its reflectance near 633 nm missed the measured one by 4 percentage points in the median, but by 19 to 28 in copper, TiN and AuAl₂, and in an earlier test by 38 in VN."}, "notes": ["The spectrum is that of independent particles, without local fields or spin–orbit coupling. The free electrons' damping isn't calculated, but taken as 0.1 eV. The transitions between bands are smeared by 0.1 eV, and their lifetimes, which would smooth peaks and dips, are left out.", "A reflectance is a flat surface's at normal incidence, and the colour is that of its mirror reflection in daylight. They and ε are means over polarisations. The film is free-standing and has that mean ε, and the sunlight is AM1.5G. The sphere is far smaller than the wavelength, and a value for a range is a mean over photon energy. The dip is the lowest clear local minimum from 390 to 750 nm, and its place is only rough.", "The lowest plasmon is taken as the first energy at which ε₁ rises through zero with an ε₂ under 2, or under 5 if that zero is sharp. The strongest peak of energy loss can lie far higher. Over 8 eV ε₁ often grazes zero, so the plasmon can be many eV wide, and another zero could have counted. Its energy hasn't been tested against measurement."], "values": {"unscreened_plasma_energy_of_free_electrons_eV": 4.57, "least_unscreened_plasma_energy_over_polarisations_eV": 3.89, "polarisation_of_plasmon_and_onset": "across c", "lowest_plasmon_eV": 14.56, "interband_onset_eV": null, "reflectance_percent": {"450 nm": 34, "550 nm": 40, "633 nm": 48, "650 nm": 49}, "permittivity_at_633_nm": {"ε1": -2.5, "ε2": 9.4}, "dip_in_reflectance": {"wavelength_nm": 480, "reflectance_percent": 32}, "interband_ε2": {"0.5 eV": 53, "0.75 eV": 28, "1 eV": 22, "1.25 eV": 19, "1.5 eV": 12, "2 eV": 9.1, "3 eV": 8.7, "5 eV": 7.1}, "plasmonic_quality_−ε1/ε2_at_633_nm": 0.27, "colour_CIELAB": {"L*": 70, "a*": 5, "b*": 9, "C*": 11}, "sunlight_absorbed_by_an_opaque_piece_percent": 44, "daylight_through_a_10_nm_film_percent": 46, "width_of_hyperbolic_range_eV": 0.0, "absorption_of_a_small_sphere_in_water_um2_per_um3": {"400 to 700 nm": 23, "700 to 1350 nm": 8.1}, "mean_interband_ε2_from_800_to_2500_nm": 24}, "structure": {"cell": {"a": 4.367, "c": 10.255}, "sites": [["Ca", "2g", 0, 0.5, 0.2383], ["Ni", "1a", 0, 0, 0], ["Ni", "1b", 0.5, 0.5, 0], ["Ni", "2g", 0, 0.5, 0.6297], ["Sn", "1c", 0.5, 0.5, 0.5], ["Sb", "1d", 0, 0, 0.5], ["Sb", "2g", 0, 0.5, 0.8727]], "relaxed_in": "r²SCAN", "starting_structure": "a calculated one from the Alexandria database"}, "ground_state": {"method": "r²SCAN", "program": "dft", "energy_above_hull_meV_per_atom": 25, "magnetic_order": "none"}, "notes_on_the_results": {"notes": ["The free electrons' plasma energy is 4.57 eV (4.9 across c and 3.9 along c). The plasmon is given for light polarised across c, where the crystal conducts best. That polarisation's ε₁ first rises through zero at 2.33 eV, but with an ε₂ of 8.7 that is too damped to count as a plasmon. The lowest zero that is sharp, or has little loss, is the plasmon at 14.56 eV.", "Up to 8 eV, the mean ε₂ of the transitions between bands has local peaks of 11 at 3.8 eV and 9.3 at 6.1 eV. For light polarised across c, the ε₂ of the transitions between bands is already over 1 at 0.3 eV, the lowest energy that is looked at, so no onset is given. A clear window, in which it stays under 1 just above the plasmon, is looked for only where the plasmon lies under 5 eV.", "At 633 nm, depending on the polarisation, it reflects 49% across c and 44% along c, a contrast of 5 points.", "Between 0.5 and 5 eV, a small sphere of it in water absorbs with its most prominent peak at 2.28 eV, where its cross-section for each volume is 27 μm² per μm³ and ε is −0.35 + 6.0i for the polarisation that absorbs most. By 5 eV that cross-section has risen further, to 64. The sphere's plasmon needs ε₁ near −3.5 and a small ε₂.", "From 5.09 eV to 5.61 eV, ε₁ is negative for one polarisation and positive for another, and that is the widest of several such stretches. But to count as hyperbolic it has to be larger in size than ε₂ in both, and no such range is 0.05 eV wide. Within that stretch it comes nearest at 5.20 eV, where ε is −0.67 + 7.6i across c and 0.59 + 4.8i along c."]}, "run_times": {"this_property": ["r²SCAN single point with independent-particle optics (10 atoms, 294 k-points, 147-point k-mesh for the optics, 165 bands, k·p interpolation between the k-points): 2.1 min on 4 vCPUs (AMD EPYC)."]}}